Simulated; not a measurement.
{"formula": "Sr2AgAu4Al3", "space_group": "P-4m2", "property": "Bader charges", "method": {"name": "r²SCAN, with Bader's analysis of the density", "program": "our DFT code", "known_error": "In our tests on over 100 crystals, our DFT code's and VASP's mean charges of an element differed by 0.01 e in the median, and by about 0.3 e at most, in perchlorates, where our DFT code's match a calculation with all the electrons."}, "notes": ["Sites are numbered by element in the order of the structure's list, and are given only where an element's atoms differ by 0.05 e or more.", "A Bader charge is not an oxidation state: in a salt it's usually smaller, and in an alloy it also counts how the atoms share the space.", "Our own script averages the atoms' charges, and gives any maximum of the density on a bond between two like atoms of a non-metal or metalloid to those atoms.", "Electrons between the atoms, as in an electride, count as an atom's unless the density has a maximum there.", "The values leave out spin–orbit coupling."], "structure": {"cell": {"a": 4.509, "c": 10.712}, "sites": [["Sr", "2g", 0, 0.5, 0.2501], ["Ag", "1a", 0, 0, 0], ["Au", "1c", 0.5, 0.5, 0.5], ["Au", "1d", 0, 0, 0.5], ["Au", "2g", 0, 0.5, 0.8554], ["Al", "1b", 0.5, 0.5, 0], ["Al", "2g", 0, 0.5, 0.6187]], "relaxed_in": "r²SCAN", "starting_structure": "a calculated one from the Alexandria database"}, "values": {"mean_charges_e": {"Sr": 1.44, "Ag": -0.18, "Au": -1.78, "Al": 1.48}, "charges_of_unlike_sites_e": {"Au1": -1.75, "Au2": -1.79, "Au3": -1.8, "Al1": 1.11, "Al2": 1.66}, "mean_basin_volumes_Å3": {"Sr": 18.9, "Ag": 21.1, "Au": 31.6, "Al": 10.8}}, "ground_state": {"method": "r²SCAN", "program": "our DFT code", "energy_above_hull_meV_per_atom": 45, "magnetic_order": "none"}, "run_times": {"this_property": ["Our DFT code, r²SCAN single point with Bader charges (10 atoms, 384 k-points): 38 s on 4 vCPUs (AMD EPYC)."]}}